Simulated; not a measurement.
{"formula": "Cs2PaF7", "space_group": "C2/c", "property": "Bader charges", "method": {"name": "r²SCAN, with Bader's analysis of the density", "program": "our DFT code", "known_error": "In our tests on over 100 crystals, our DFT code's and VASP's mean charges of an element differed by 0.01 e in the median, and by about 0.3 e at most, in perchlorates, where our DFT code's match a calculation with all the electrons."}, "notes": ["A Bader charge is not an oxidation state: in a salt it's usually smaller, and in an alloy it also counts how the atoms share the space.", "Our own script averages the atoms' charges, and gives any maximum of the density on a bond between two like atoms of a non-metal or metalloid to those atoms.", "The values leave out spin–orbit coupling.", "The remaining notes are on the crystal's structure and ground state.", "Few compounds of Pa have been made, so a missing competing phase is likelier than usual.", "Where empty 5f levels set the gap, that in r²SCAN can be far narrower than a hybrid functional's, and we haven't tested it against measurement.", "With spin–orbit coupling a gap in r²SCAN is usually too narrow, so it needn't be nearer the real one than the gap without."], "structure": {"cell": {"a": 14.459, "b": 7.305, "c": 8.3, "beta": 122.63}, "sites": [["Cs", "8f", 0.1703, 0.0122, 0.1197], ["Pa", "4e", 0, 0.4693, 0.25], ["F", "4e", 0, 0.1653, 0.25], ["F", "8f", 0.0688, 0.3778, 0.0752], ["F", "8f", 0.1052, 0.3002, 0.7882], ["F", "8f", 0.1626, 0.38, 0.4725]], "relaxed_in": "r²SCAN", "starting_structure": "a measured one from the Crystallography Open Database"}, "values": {"mean_charges_e": {"Cs": 0.94, "Pa": 3.32, "F": -0.74}, "mean_basin_volumes_Å3": {"Cs": 34.2, "Pa": 13.9, "F": 14.6}}, "ground_state": {"method": "r²SCAN", "program": "our DFT code", "energy_above_hull_meV_per_atom": 0, "magnetic_order": "none"}, "run_times": {"this_property": ["Our DFT code, r²SCAN single point with Bader charges (20 atoms, 120 k-points): 13 s on 16 vCPUs (AMD EPYC)."]}}